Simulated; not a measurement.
{"formula": "Mn4SnO8", "space_group": "C2/m", "property": "Mössbauer parameters", "of": {"nucleus": "119Sn"}, "method": {"name": "r²SCAN", "program": "dft", "known_error": "In our tests its isomer shifts missed 27 measured ones by 0.12 mm/s on average, and its splittings were typically a quarter off, and too large for tin(II)."}, "notes": ["The parameters are for atoms at rest. Velocities are for the γ ray of 23.87 keV. They are calculated without the U, on the structure and in the magnetic order that r²SCAN+U gave. The splitting has the sign of eQVzz, for the excited level's tabulated quadrupole moment Q of −132 mb (Stone, IAEA, INDC(NDS)-0833, 2021).", "The hyperfine field rests on the calculated magnetic order, leaves out its orbital and dipolar parts, and isn't given as a value. At Sb in Pd₂MnSb it was 15% too large (Phys. Rev. C 13, OSTI 7362589).", "The isomer shift is against CaSnO₃ or SnO₂, from the density at the nucleus by a straight line that is fitted to the measured shifts of 27 sites. How well it ranks similar crystals hasn't been tested.", "Spin–orbit coupling is left out, which can move the gradients at and beside Sn. In our tests it moved some heavy elements' by next to nothing, and Bi's in Bi₂Se₃ by over half.", "The gradients are those of the magnetic state, whose order, uneven filling of the orbitals or slight distortion can give a site a gradient or an asymmetry that the structure's symmetry forbids.", "The remaining notes are on the crystal's structure and ground state.", "In our tests on oxides, the gap in r²SCAN with a U missed measured ones by 0.5 eV on average, and was about as often too wide as too narrow.", "r²SCAN+U can choose the wrong magnetic order, or give one to a crystal that really has none."], "caution": "The crystal's structure or ground state is in some doubt; see the notes after the results.", "structure": {"cell": {"a": 10.165, "b": 5.627, "c": 5.558, "beta": 91.45}, "sites": [["Mn", "4g", 0, 0.2591, 0], ["Mn", "4i", 0.283, 0, 0.443], ["Sn", "2c", 0, 0, 0.5], ["O", "4i", -0.0836, 0, 0.1664], ["O", "4i", 0.5901, 0, 0.84], ["O", "8j", 0.1425, 0.233, 0.3773]], "relaxed_in": "r²SCAN+U (U = 1.7 eV on Mn)", "starting_structure": "a calculated one from the Alexandria database"}, "values": {"sites": {"Sn": {"isomer_shift_mm_per_s": 0.25, "quadrupole_splitting_mm_per_s": -0.87, "Vzz_1e21_V_per_m2": 9.76, "asymmetry": 0.7, "Vzz_axis": "along b", "contact_hyperfine_field_T": null}}}, "ground_state": {"method": "r²SCAN+U", "program": "dft", "energy_above_hull_meV_per_atom": 92, "magnetic_order": "antiferromagnetic"}, "notes_on_the_results": {"notes": ["At Sn the calculation gives a contact hyperfine field of zero.", "By Löwdin's projections, Sn's valence shell holds 0.85 s and 1.54 p electrons, of which the p orbital along the axis of Vzz holds 0.49 electrons, and the two across it 0.53 each on average. These counts move charge from anions to cations, so they compare only between sites with like neighbours, and to about 0.03 electron. In our tests an imbalance of under 0.2 electron followed the gradient poorly. In a few test crystals an s electron was worth about +3.6 mm/s of shift, and a p electron −0.4.", "The remaining notes are on the crystal's structure and ground state.", "The crystal's relaxation moved far from the starting structure.", "In its magnetic order, a distortion strains the crystal by up to 0.2%, which is averaged out in the structure that is given.", "The electrons with a U may settle in several states, and this is the lowest that a search found in this cell."]}, "run_times": {"this_property": ["r²SCAN single point (13 atoms, 4×4×4 k-mesh, spin-polarised): 72 s on 4 vCPUs (AMD EPYC).", "r²SCAN single point, 2 runs (13 atoms, 280 k-points, spin-polarised): 54 to 68 s each on 16 vCPUs (AMD EPYC).", "r²SCAN single point with electric field gradients (13 atoms, 280 k-points, spin-polarised): 55 s on 16 vCPUs (AMD EPYC).", "Together these used 52 vCPU-minutes."]}}